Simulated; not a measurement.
{"formula": "NbV2Sn", "space_group": "Ama2", "property": "magnetic ground state among collinear orders", "method": {"name": "r²SCAN", "program": "dft", "known_error": "On metals of V to Ni other than oxides and halides in our tests, it told rightly whether a magnet has a net moment or is an antiferromagnet in 82 of 96, made strong magnets' net moments 14% too large on average, and gave moments to 13 of 22 that have no magnetic order. Its competing phases and elements may have used any of our builds. Put on one zero, their energies agreed within 0.13 meV per atom in nine of ten, but about one magnetic run in fifty ended in another state."}, "notes": ["The moments are spins alone, and a site's is that within a sphere whose radius is about 0.4 of its atom's shortest bond.", "A label such as V1 counts that element's sites, in the structure's order.", "The values with spin–orbit coupling rest on a further run, with no atom moved and the spins started along c. All the others leave it out.", "Moments that are too large can reverse the polarisation's sign, as they do in iron.", "In our tests r²SCAN made most magnetic metals' net moments too large, a few by over half. A weak moment can be several times too large, and even a large one may not be real."], "caution": "Some of these results are doubtful; see the notes after them.", "structure": {"cell": {"a": 5.103, "b": 7.195, "c": 7.282}, "sites": [["Nb", "4b", 0.25, 0.122, 0], ["V", "4a", 0, 0, 0.3615], ["V", "4b", 0.25, 0.3678, 0.2568], ["Sn", "4b", 0.25, 0.237, 0.6221]], "relaxed_in": "r²SCAN", "starting_structure": "a calculated one from the Open Quantum Materials Database"}, "values": {"magnetic_order": "ferrimagnetic", "kind_of_order_is_decided_in_this_method": true, "net_moment_μB_per_formula_unit": 1.01, "magnetisation_T": 0.18, "site_moments_μB": {"Nb": -0.19, "V1": [1.42, -1.34], "V2": 1.05}, "spin_polarisation_at_fermi_level_percent": -28, "with_spin_orbit": {"sizes_of_spin_moments_μB": {"Nb": 0.19, "V": {"from": 1.06, "to": 1.42}}, "net_spin_moment_μB_per_formula_unit": 1.03}, "without_it_on_the_same_k_points": {"sizes_of_spin_moments_μB": {"Nb": 0.19, "V": {"from": 1.06, "to": 1.42}}, "net_spin_moment_μB_per_formula_unit": 1.03}, "list_of_orders": [{"order": "the ground state's order (spins opposed in all of the V1–V1 pairs at 2.55 Å, half of the V1–V2 pairs at 3.03 Å and none of the V2–V2 pairs at 3.18 Å)", "energy_meV_per_magnetic_atom": -31}, {"order": "spins opposed in all of the V1–V1 pairs at 2.55 Å, half of the V1–V2 pairs at 3.03 Å and all of the V2–V2 pairs at 3.18 Å", "energy_meV_per_magnetic_atom": -8.1}, {"order": "spins opposed in half of the V1–V1 pairs at 2.55 Å, 3/4 of the V1–V2 pairs at 3.03 Å and half of the V2–V2 pairs at 3.18 Å (0.7 to 1.1 μB on V)", "energy_meV_per_magnetic_atom": -2.4}, {"order": "parallel spins (1.1 μB on only half of the V)", "energy_meV_per_magnetic_atom": 0}]}, "ground_state": {"method": "r²SCAN", "program": "dft", "energy_above_hull_meV_per_atom": 44}, "notes_on_the_results": {"notes": ["By their coarse meshes of k-points, the list's energies can be several meV off.", "The polarisation is averaged over about 0.1 eV, and is negative since it favours the minority spin.", "Spins are opposed in all of the V1–V1 pairs at 2.55 Å and in half of the V1–V2 pairs at 3.03 Å.", "This is the lowest state found from 20 collinear starts. The list's distances and energies, per V, are from rougher runs with fewer k-points, on one structure close to the final one. With the two compared states relaxed and with the full k-points, this state lies 28 meV per V below parallel spins. The list leaves out further states, from +15.9 up.", "In its magnetic order, a distortion strains the crystal by up to 0.3% and shifts atoms by up to 0.05 Å, which is averaged out in the structure that is given."]}}